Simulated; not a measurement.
{"formula": "Ba2GdBiO6", "space_group": "C2/m", "property": "electric field gradients and quadrupole couplings", "method": {"name": "r²SCAN", "program": "dft", "known_error": "In our tests on 74 crystals, none a known magnet or with a U, 83 quadrupole couplings lay typically 10% from the measured ones, but small ones can be far off, and in four salts with nearly degenerate d orbitals Fe's Mössbauer splittings were mostly 1.6 to 3 times too large."}, "notes": ["The gradients are for atoms at rest. Vzz is the tensor's principal value of largest size. A coupling is the size of eQVzz/h, for the isotope's tabulated quadrupole moment Q (Stone, IAEA, INDC(NDS)-0833, 2021, and for Bi arXiv:2503.19488). A site's number counts its element's sites in the structure's order. The gradients are calculated with harder PAW data than usual, which can change the gradients at elements other than Bi by about a tenth.", "Spin–orbit coupling is left out, which can move the gradients at and beside Gd and Bi. In our tests it moved some heavy elements' by next to nothing, and Bi's in Bi₂Se₃ by over half.", "The gradient at Gd is less sure than the known error says: in our tests on three metals, Gd's was 0.4 to 1.6 times the measured one.", "The gradients are those of the magnetic state, whose order, uneven filling of the orbitals or slight distortion can give a site a gradient or an asymmetry that the structure's symmetry forbids. Where it makes a site's atoms differ, the largest is given. An NQR line leaves out the hyperfine field of that order, which would split it.", "The remaining notes are on the crystal's structure and ground state.", "The gap in r²SCAN is typically 20 to 30% too narrow, by our tests.", "r²SCAN can choose the wrong magnetic order, or give one to a crystal that really has none."], "caution": "Some of these results are doubtful; see the notes after them.", "values": {"sites": {"Ba": {"Vzz_1e21_V_per_m2": -4.69, "asymmetry": 0.59, "isotope": "137Ba", "quadrupole_coupling_size_MHz": 26.8, "highest_NQR_line_MHz": 14.2}, "Gd": {"Vzz_1e21_V_per_m2": -2.23, "asymmetry": 0.84, "isotope": "155Gd", "quadrupole_coupling_size_MHz": 68.5, "highest_NQR_line_MHz": 38.1}, "Bi": {"Vzz_1e21_V_per_m2": -1.01, "asymmetry": 0.9, "Vzz_axis": "at 53° to its shortest bond (to O)", "isotope": "209Bi", "quadrupole_coupling_size_MHz": 10.3, "highest_NQR_line_MHz": 1.6}, "O1": {"Vzz_1e21_V_per_m2": 8.16, "asymmetry": 0.14, "isotope": "17O", "quadrupole_coupling_size_MHz": 5.05, "highest_NQR_line_MHz": 1.51}, "O2": {"Vzz_1e21_V_per_m2": 7.92, "asymmetry": 0.04, "isotope": "17O", "quadrupole_coupling_size_MHz": 4.9, "highest_NQR_line_MHz": 1.47}}}, "structure": {"cell": {"a": 10.566, "b": 6.105, "c": 6.147, "beta": 125.36}, "sites": [["Ba", "4i", 0.249, 0, 0.7449], ["Gd", "2a", 0, 0, 0], ["Bi", "2d", 0, 0.5, 0.5], ["O", "4i", 0.2597, 0, 0.1996], ["O", "8j", 0.0322, 0.2578, 0.2926]], "relaxed_in": "r²SCAN", "starting_structure": "a guess, made by putting other elements into another crystal's structure, and relaxing or resizing it with learned potentials"}, "ground_state": {"method": "r²SCAN", "program": "dft", "energy_above_hull_meV_per_atom": 0, "magnetic_order": "antiferromagnetic", "kind_of_order_is_decided_in_this_method": false}, "notes_on_the_results": {"notes": ["By Löwdin's projections, Bi's p orbital along the axis of Vzz holds 0.57 electrons, and the two across it 0.57 each on average. These counts move charge from anions to cations, so they compare only between sites with like neighbours, and to about 0.03 electron. In our tests an imbalance of under 0.2 electron followed the gradient poorly.", "Where the asymmetry is near 1, Vzz's sign and axis say little.", "The remaining notes are on the crystal's structure and ground state.", "The magnetic order is undecided, since the lowest states are too close to rank with confidence.", "The gap depends on the order: in r²SCAN and on the same k-points, another state, with a net moment of 7.0 μB per formula unit, has a gap that is 0.24 eV narrower."]}, "run_times": {"this_property": ["r²SCAN single point with electric field gradients (20 atoms, 108 k-points, spin-polarised, 800 eV cutoff): 72 s on 16 vCPUs (Intel Xeon).", "r²SCAN single point (20 atoms, 108 k-points, spin-polarised): 58 s on 16 vCPUs (Intel Xeon).", "Together these used 35 vCPU-minutes."]}}